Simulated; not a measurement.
{"formula": "Y5CoTe2", "space_group": "Pnma", "property": "Bader charges", "method": {"name": "r²SCAN+rVV10, with Bader's analysis of the density", "program": "our DFT code", "known_error": "In our tests on over 100 crystals, our DFT code's and VASP's mean charges of an element differed by 0.01 e in the median, and by about 0.3 e at most, in perchlorates, where our DFT code's match a calculation with all the electrons."}, "notes": ["Sites are numbered by element in the order of the structure's list, and are given only where an element's atoms differ by 0.05 e or more.", "A Bader charge is not an oxidation state: in a salt it's usually smaller, and in an alloy it also counts how the atoms share the space.", "Our own script averages the atoms' charges, and gives any maximum of the density on a bond between two like atoms of a non-metal or metalloid to those atoms.", "Electrons between the atoms, as in an electride, count as an atom's unless the density has a maximum there.", "The values leave out spin–orbit coupling.", "The remaining notes are on the crystal's structure and ground state.", "r²SCAN+rVV10 can give a metal moments that are too large, or that the real one lacks, and can choose the wrong order."], "structure": {"cell": {"a": 12.338, "b": 8.604, "c": 7.949}, "sites": [["Y", "4c", 0.0011, 0.25, 0.0497], ["Y", "4c", 0.1868, 0.25, 0.6307], ["Y", "4c", 0.2975, 0.25, 0.1622], ["Y", "8d", 0.07, 0.5456, 0.3274], ["Co", "4c", 0.0122, 0.25, 0.4167], ["Te", "8d", 0.1754, 0.008, 0.9418]], "relaxed_in": "r²SCAN+rVV10", "starting_structure": "a calculated one from the Alexandria database"}, "values": {"mean_charges_e": {"Y": 1.24, "Co": -2.7, "Te": -1.75}, "charges_of_unlike_sites_e": {"Y1": 1.11, "Y2": 1.33, "Y3": 1.42, "Y4": 1.17}, "mean_basin_volumes_Å3": {"Y": 19.8, "Co": 33.4, "Te": 39.2}}, "ground_state": {"method": "r²SCAN+rVV10", "program": "our DFT code", "energy_above_hull_meV_per_atom": 23, "magnetic_order": "antiferromagnetic"}, "run_times": {"this_property": ["Our DFT code, r²SCAN+rVV10 single point with Bader charges (32 atoms, 120 k-points, spin-polarised): 21 min on 16 vCPUs (Intel Xeon)."]}}